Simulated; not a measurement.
{"formula": "Rb2CaEuP2", "space_group": "P-4m2", "property": "Bader charges", "method": {"name": "r²SCAN+rVV10, with Bader's analysis of the density", "program": "our DFT code", "known_error": "In our tests on over 100 crystals, our DFT code's and VASP's mean charges of an element differed by 0.01 e in the median, and by about 0.3 e at most, in perchlorates, where our DFT code's match a calculation with all the electrons."}, "notes": ["A Bader charge is not an oxidation state: in a salt it's usually smaller, and in an alloy it also counts how the atoms share the space.", "Our own script averages the atoms' charges, and gives any maximum of the density on a bond between two like atoms of a non-metal or metalloid to those atoms.", "The remaining notes are on the crystal's structure and ground state.", "r²SCAN can make the volume of a compound of divalent Eu 5% too small.", "r²SCAN puts europium's filled 4f states too high, so the real gap may be much wider than r²SCAN's.", "r²SCAN+rVV10 can choose the wrong magnetic order, or give one to a crystal that really has none."], "structure": {"cell": {"a": 5.098, "c": 7.751}, "sites": [["Rb", "2g", 0, 0.5, 0.3781], ["Ca", "1a", 0, 0, 0], ["Eu", "1b", 0.5, 0.5, 0], ["P", "2g", 0, 0.5, 0.8154]], "relaxed_in": "r²SCAN+rVV10", "starting_structure": "a calculated one from the Open Quantum Materials Database"}, "values": {"mean_charges_e": {"Rb": 0.71, "Ca": 1.38, "Eu": 1.24, "P": -2.03}, "mean_basin_volumes_Å3": {"Rb": 32.8, "Ca": 15.8, "Eu": 23.1, "P": 48.5}}, "ground_state": {"method": "r²SCAN+rVV10", "program": "our DFT code", "energy_above_hull_meV_per_atom": 34, "magnetic_order": "antiferromagnetic"}, "run_times": {"this_property": ["Our DFT code, r²SCAN+rVV10 single point with Bader charges (12 atoms, 96 k-points, spin-polarised): 27 s on 16 vCPUs (Intel Xeon)."]}}